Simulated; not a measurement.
{"series": "Ions by the loss of Cl from CHₙCl2, in the gas", "what_changes": "the number of H ligands, n", "about": "These values are gathered from the members' own records, and the series may have further members that aren't given here. A pair of members is compared in the methods that have both. The methods disagree on it if two put it in opposite orders, each by more than any stated margin, and it's otherwise too close to tell if one is within that margin. Signs are counted likewise. A percentage is null where the mean size is within the margin. Agreement between methods doesn't show that they're right.", "quantities": [{"quantity": "the threshold at 0 K of dissociative attachment, with the electron on what is lost, in eV", "methods_and_checks": ["A threshold is the least energy that an electron has to bring for the parts at rest, with no barrier or resonance calculated, and a negative one means that the step gives out energy. Single points in PySCF, in a triple-zeta basis with diffuse functions (quadruple zeta for CCSD(T)), on ωB97X-D3(BJ) structures, with a shared spin–orbit shift and, unless the value is vertical, zero-point energy. A member may never have been made. Each ion has the lowest form that any start reached. Other isomers weren't searched for, and may lie lower. Thresholds of attachment aren't checked against measurements."], "members": [{"member": "e⁻ + CCl2 → CCl + Cl⁻", "ωB97M-V": -0.23, "PBE0-D3(BJ)": -0.16, "r²SCAN-D4": -0.22, "B2GP-PLYP-D3(BJ)": -0.3, "CCSD(T)": -0.26}, {"member": "e⁻ + CH2Cl2 → CH2Cl + Cl⁻", "ωB97M-V": -0.22, "PBE0-D3(BJ)": -0.22, "r²SCAN-D4": -0.39, "B2GP-PLYP-D3(BJ)": -0.27, "CCSD(T)": -0.21}], "agreement": {"margin": 0.05, "all methods": {"on_each_member's_sign": {"agree": 2, "disagree": 0}, "on_each_pair's_order": {"agree": 0, "disagree": 0, "too_close_to_tell": 1}}, "PBE0-D3(BJ) against ωB97M-V": {"on_each_member's_sign": {"agree": 2, "disagree": 0}, "on_each_pair's_order": {"agree": 0, "disagree": 0, "too_close_to_tell": 1}, "mean_difference": 0.035, "mean_absolute_difference_as_percent_of_the_mean_size": 15.6, "mean_absolute_difference_in_changes_between_members_as_percent_of_their_mean_size": null}, "r²SCAN-D4 against ωB97M-V": {"on_each_member's_sign": {"agree": 2, "disagree": 0}, "on_each_pair's_order": {"agree": 0, "disagree": 0, "too_close_to_tell": 1}, "mean_difference": -0.08, "mean_absolute_difference_as_percent_of_the_mean_size": 40.0, "mean_absolute_difference_in_changes_between_members_as_percent_of_their_mean_size": null}, "B2GP-PLYP-D3(BJ) against ωB97M-V": {"on_each_member's_sign": {"agree": 2, "disagree": 0}, "on_each_pair's_order": {"agree": 0, "disagree": 0, "too_close_to_tell": 1}, "mean_difference": -0.06, "mean_absolute_difference_as_percent_of_the_mean_size": 26.7, "mean_absolute_difference_in_changes_between_members_as_percent_of_their_mean_size": null}, "CCSD(T) against ωB97M-V": {"on_each_member's_sign": {"agree": 2, "disagree": 0}, "on_each_pair's_order": {"agree": 0, "disagree": 0, "too_close_to_tell": 1}, "mean_difference": -0.01, "mean_absolute_difference_as_percent_of_the_mean_size": 8.9, "mean_absolute_difference_in_changes_between_members_as_percent_of_their_mean_size": null}}}, {"quantity": "the threshold at 0 K of dissociative ionisation, in eV", "methods_and_checks": ["A threshold is the least energy that an electron has to bring for the parts at rest, with no barrier or resonance calculated, and a negative one means that the step gives out energy. Single points in PySCF, in a triple-zeta basis with diffuse functions (quadruple zeta for CCSD(T)), on ωB97X-D3(BJ) structures, with a shared spin–orbit shift and, unless the value is vertical, zero-point energy. A member may never have been made. Each ion has the lowest form that any start reached. Other isomers weren't searched for, and may lie lower. The check that follows covers only the members that are marked as within it. On 16 measured thresholds of dissociative ionisation (of halomethanes, three hydrides and three carbonyls), ωB97M-V is off by a mean of 0.25 eV (2.1%), which passes the limit of 3% that was set beforehand, as do its trends."], "members": [{"member": "e⁻ + CCl2 → CCl⁺ + Cl + 2 e⁻", "note": "It's within the check.", "ωB97M-V": 12.14, "PBE0-D3(BJ)": 12.43, "r²SCAN-D4": 12.45, "B2GP-PLYP-D3(BJ)": 12.1, "CCSD(T)": 12.05}, {"member": "e⁻ + CH2Cl2 → CH2Cl⁺ + Cl + 2 e⁻", "note": "It's within the check.", "ωB97M-V": 12.03, "PBE0-D3(BJ)": 12.15, "r²SCAN-D4": 12.12, "B2GP-PLYP-D3(BJ)": 11.96, "CCSD(T)": 12.02}], "agreement": {"margin": 0.05, "all methods": {"on_each_member's_sign": {"agree": 2, "disagree": 0}, "on_each_pair's_order": {"agree": 0, "disagree": 0, "too_close_to_tell": 1}}, "PBE0-D3(BJ) against ωB97M-V": {"on_each_member's_sign": {"agree": 2, "disagree": 0}, "on_each_pair's_order": {"agree": 1, "disagree": 0}, "mean_difference": 0.205, "mean_absolute_difference_as_percent_of_the_mean_size": 1.7, "mean_absolute_difference_in_changes_between_members_as_percent_of_their_mean_size": 154.5}, "r²SCAN-D4 against ωB97M-V": {"on_each_member's_sign": {"agree": 2, "disagree": 0}, "on_each_pair's_order": {"agree": 1, "disagree": 0}, "mean_difference": 0.2, "mean_absolute_difference_as_percent_of_the_mean_size": 1.7, "mean_absolute_difference_in_changes_between_members_as_percent_of_their_mean_size": 200.0}, "B2GP-PLYP-D3(BJ) against ωB97M-V": {"on_each_member's_sign": {"agree": 2, "disagree": 0}, "on_each_pair's_order": {"agree": 1, "disagree": 0}, "mean_difference": -0.055, "mean_absolute_difference_as_percent_of_the_mean_size": 0.5, "mean_absolute_difference_in_changes_between_members_as_percent_of_their_mean_size": 27.3}, "CCSD(T) against ωB97M-V": {"on_each_member's_sign": {"agree": 2, "disagree": 0}, "on_each_pair's_order": {"agree": 0, "disagree": 0, "too_close_to_tell": 1}, "mean_difference": -0.05, "mean_absolute_difference_as_percent_of_the_mean_size": 0.4, "mean_absolute_difference_in_changes_between_members_as_percent_of_their_mean_size": 72.7}}}, {"quantity": "the threshold at 0 K of dissociative attachment, with the electron on what remains, in eV", "methods_and_checks": ["A threshold is the least energy that an electron has to bring for the parts at rest, with no barrier or resonance calculated, and a negative one means that the step gives out energy. Single points in PySCF, in a triple-zeta basis with diffuse functions (quadruple zeta for CCSD(T)), on ωB97X-D3(BJ) structures, with a shared spin–orbit shift and, unless the value is vertical, zero-point energy. A member may never have been made. Each ion has the lowest form that any start reached. Other isomers weren't searched for, and may lie lower. Thresholds of attachment aren't checked against measurements."], "members": [{"member": "e⁻ + CCl2 → CCl⁻ + Cl", "ωB97M-V": 2.19, "PBE0-D3(BJ)": 2.08, "r²SCAN-D4": 1.99, "B2GP-PLYP-D3(BJ)": 2.03, "CCSD(T)": 2.1}, {"member": "e⁻ + CH2Cl2 → CH2Cl⁻ + Cl", "ωB97M-V": 2.7, "PBE0-D3(BJ)": 2.82, "r²SCAN-D4": 2.73, "B2GP-PLYP-D3(BJ)": 2.69, "CCSD(T)": 2.65}], "agreement": {"margin": 0.05, "all methods": {"on_each_member's_sign": {"agree": 2, "disagree": 0}, "on_each_pair's_order": {"agree": 1, "disagree": 0}}, "PBE0-D3(BJ) against ωB97M-V": {"on_each_member's_sign": {"agree": 2, "disagree": 0}, "on_each_pair's_order": {"agree": 1, "disagree": 0}, "mean_difference": 0.005, "mean_absolute_difference_as_percent_of_the_mean_size": 4.7, "mean_absolute_difference_in_changes_between_members_as_percent_of_their_mean_size": 45.1}, "r²SCAN-D4 against ωB97M-V": {"on_each_member's_sign": {"agree": 2, "disagree": 0}, "on_each_pair's_order": {"agree": 1, "disagree": 0}, "mean_difference": -0.085, "mean_absolute_difference_as_percent_of_the_mean_size": 4.7, "mean_absolute_difference_in_changes_between_members_as_percent_of_their_mean_size": 45.1}, "B2GP-PLYP-D3(BJ) against ωB97M-V": {"on_each_member's_sign": {"agree": 2, "disagree": 0}, "on_each_pair's_order": {"agree": 1, "disagree": 0}, "mean_difference": -0.085, "mean_absolute_difference_as_percent_of_the_mean_size": 3.5, "mean_absolute_difference_in_changes_between_members_as_percent_of_their_mean_size": 29.4}, "CCSD(T) against ωB97M-V": {"on_each_member's_sign": {"agree": 2, "disagree": 0}, "on_each_pair's_order": {"agree": 1, "disagree": 0}, "mean_difference": -0.07, "mean_absolute_difference_as_percent_of_the_mean_size": 2.9, "mean_absolute_difference_in_changes_between_members_as_percent_of_their_mean_size": 7.8}}}]}